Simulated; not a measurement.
{"formula": "Pt12Si5", "space_group": "I4/m", "property": "vacancy", "of": {"defect": "Pt vacancy", "charge": 0}, "method": {"name": "r²SCAN supercell, relaxed in a fixed cell", "program": "dft", "known_error": "In 25 pure metals the vacancy's energy was 0.3 eV from the measured one on average and up to 1.1 eV off; no alloy or metallic compound was checked, and of magnetic compounds only two oxides, whose O vacancies were 0.3 and 0.9 eV too high."}, "notes": ["An element's sites are numbered in the order in which the structure lists them.", "The values leave out spin–orbit coupling.", "The remaining notes are on the crystal's structure and ground state.", "A real form can lie above another if it is made at high pressure or temperature. DFT can also misrank two forms, as r²SCAN puts rutile above anatase, and hcp Co above bcc."], "caution": "The crystal's structure or ground state is in some doubt; see the notes after the results.", "values": {"formation_energy_with_its_atom_put_in_its_element_eV": null, "element_as": null, "change_of_net_moment_muB": null}, "structure": {"cell": {"a": 9.53, "c": 5.527}, "sites": [["Pt", "8h", 0.0552, 0.3674, 0], ["Pt", "16i", 0.1217, 0.8255, 0.2499], ["Si", "2a", 0, 0, 0], ["Si", "8h", 0.1967, 0.5768, 0]], "relaxed_in": "r²SCAN", "starting_structure": "a calculated one from the Materials Project"}, "ground_state": {"method": "r²SCAN", "program": "dft", "energy_above_hull_meV_per_atom": 122, "magnetic_order": "none"}, "notes_on_the_results": {"notes": ["Its energy isn't settled. The crystal itself has a lower form, into which the defect lets it relax. With the atom put back, the supercell of 51 atoms relaxes to 14 meV per atom under the crystal, or 0.71 eV in all. There Pt has moved furthest, by 0.42 Å, and to within 0.1 Å the space group is Cm. In a supercell of 51 atoms that repeats every 9.5 Å, the calculation gave −0.01 eV for the vacancy on Pt1, against fcc Pt (space group Fm-3m). The vacancy is set against the supercell relaxed without it, which lies 0.71 eV under the undistorted crystal. A lone vacancy's energy in this crystal may be very different, so nothing here counts as a value. A learned potential (PET-OMat) finds the crystal itself ready to distort, as DFT does, so DFT started from the undistorted crystal. Other minima weren't looked for, and one may be lower.", "The remaining notes are on the crystal's structure and ground state.", "Another structure of this formula, one from the Materials Project in space group P4/n, lies 30 meV per atom below the crystal."]}, "run_times": {"this_property": ["The learned potential PET-OMat, relaxations of a supercell with a vacancy (50 atoms, 2 defect positions): 42 s on 16 vCPUs (Intel Xeon).", "r²SCAN relaxation in a fixed cell, 3 runs (3×3×3 k-mesh): from 71 s (50 atoms, 7 steps) to 2.2 min (50 atoms, 8 steps) on 16 vCPUs (AMD EPYC), summing to 4.7 min.", "r²SCAN single point, 7 runs: from 72 s (50 atoms, 3×3×3 k-mesh, spin-polarised) to 3.7 min (50 atoms, 200 k-points) on 16 vCPUs (AMD EPYC), summing to 15 min.", "r²SCAN single point (17 atoms, 81 k-points): 10 s on 4 vCPUs (AMD EPYC).", "Together these used 5.5 vCPU-hours.", "Its runs, timed or not, include those on the perfect crystal, but not any shared ones behind its element's energy."]}}